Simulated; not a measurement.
{"film": "amorphous Ga–Zn oxide (Ga:Zn = 2:1)", "defect": "an oxygen vacancy", "method": "Plane-wave PAW DFT in VASP 6.6.1, with the potentials In_d, Ga_d_GW, Zn, O and H, at 450 eV, in a periodic amorphous cell of about 72 metal atoms, made self-consistent at the one k-point (¼, ¼, ¼). Each run begins with a rough one in PBEsol, which in a charged cell gives a BRMIX warning, as it starts from neutral atoms. Every run is a single point at a structure that r²SCAN relaxed in our DFT code, in a cell that a learned potential had quenched. A defect's structure is a minimum from a search about one site. It needn't be the lowest there, nor its charge the stable one. The cell has one defect for about 100 O, and a uniform background cancels any charge. Its O are matched to the perfect film's by the least movement, which also names any vacant site, and a distance from the defect is from the nearest of that site and its H. r²SCAN and LAK are meta-GGAs, and HSE06 is a screened hybrid. A shift is a core electron's binding energy, as XPS sees it, less its element's mean in the perfect cell. An initial-state shift has no hole, and is that of the depth of r²SCAN's 1s level, for the metals too. A shift with the hole comes from the cost in total energy of taking an electron from one atom's O 1s, In 3d, Ga 2p or Zn 2p shell and out of the cell, while the valence electrons relax, without spin, and the atoms and the other core electrons are held. That cost less the 1s level's depth is set against its mean over eight O, or two atoms of that metal, drawn at random from the perfect cell, and the difference is added to the initial-state shift. A defect's cell is aligned with the perfect one on the levels of the half of the atoms that lie furthest from the defect. The atoms described are any hydroxyl's O, the nearest metal to any H on metal and, where electrons are trapped, the nearby metal or pair of metals whose spheres gain most s electrons in r²SCAN. Beside an H, those must also match the metals that hold the electrons in our DFT code. If that leaves no O or no metal, the most changed one is added, which is that within 4 Å whose 1s level the defect moves most, up or down. In, Ga and Zn count as bonded to O within 2.65, 2.35 and 2.5 Å, and to H within 2.45, 2.2 and 2.25, and H to O within 1.3.", "film's_making": "The film is modelled by 8 cubic, periodic and stoichiometric cells of 168 atoms, with no surface and no hydrogen of their own. A learned potential cooled each from a melt, at 10 K/ps from 1,900 to 700 K, at no pressure. r²SCAN relaxed the cells to zero pressure, though a cube keeps a shear stress of about 1 GPa, and aged them: it put a vacancy (neutral, and +2) or a proton at each O, or a hydride beside each metal atom, relaxed, undid that and relaxed again, and kept any form that was over 0.04 eV lower with no O–O or metal–metal bond. A wider search can still find lower ones. A sputtered or ALD film isn't made so, and its structure may differ.", "known_errors": "An initial-state shift can have the wrong sign beside a defect: in our first 450 or so defects, r²SCAN's hole added 0.4 to 1.0 eV at a hydroxyl, and took 0.3 to 1.0 eV from a metal with trapped electrons, 0.2 ± 0.1 from a hydride's metal and 0.1 ± 0.2 from an O beside a vacancy. Beside a charged defect that was alone, with no free carriers, the shifts would be roughly 0.2 eV higher for each positive charge and lower for each negative one, which can be 100% of them, and that isn't added. The few drawn atoms leave the zero of the shifts with a hole unsure by about 0.04 eV, or 8% of a shift of 0.5 eV. In five defects' cells, a cutoff of 600 eV or four k-points moved r²SCAN's shifts by at most 0.01 eV, or 2% of their mean size. Between gases, such shifts were within about 5% of those of PySCF with all electrons, though each metal had only two or three gases. No larger cell was tried, and no second code has repeated a film.", "lab_check": "Against hydroxyls' measured O 1s shifts in eight crystalline hydroxides and oxyhydroxides, r²SCAN's were 14% (0.16 eV) off on average, mostly too small, which passes our bar of 25%. LAK's and HSE06's were 12% off. In amorphous InGaZnO₄, ZnGa₂O₄ and ZnAl₂O₄, seven separations of O 1s from a metal's line, less the same in that metal's own oxide, were 92% (0.23 eV) off in r²SCAN, which misses that bar, though the sources themselves scatter by 0.1 to 0.3 eV. The shifts of metal–metal bonds in GaSe and InSe had the right sign and were 33% too small, but are too few for a test. No shift at a vacancy or a hydride was checked.", "series": "XPS shifts: oxygen vacancies in amorphous Ga–Zn oxide (Ga:Zn = 2:1)", "cell": {"name": "cell 7, site 112, from a later search", "atoms_with_no_defect": "Ga48 Zn24 O96", "side_Å": 12.9, "film's_density_g/cm³": 5.08}, "charge": "+2", "metals_about_the_vacant_site_in_the_perfect_film": "Ga3", "atoms_within_4_Å_of_the_defect_or_described_below,_by_their_numbers_in_this_cell,_xyz_in_Å": "the vacant site: 0.00 0.00 0.00; Ga 41: -1.22 -0.76 -1.74; O 122: 0.56 -0.61 -2.12; Ga 42: 2.07 -0.36 -1.11; O 91: -1.84 -1.83 -0.34; Ga 34: -1.80 -1.31 1.47; O 119: 2.41 1.25 -0.33; O 90: 1.62 0.27 2.23; O 87: -2.31 0.65 -1.47; O 154: 2.20 -1.84 -0.05; Zn 56: 1.57 -1.57 1.83; O 82: -1.92 0.44 2.18; O 98: -0.33 -2.20 1.94; Ga 9: 2.05 1.84 1.40; O 161: -1.22 3.20 0.54; Ga 36: -1.98 2.37 1.92; O 83: 0.78 2.85 2.45", "about_this_form": ["The film doesn't go back once this defect is undone, so its changes include a lasting rearrangement."], "atoms": [{"line": "O 1s of atom 122", "is": "the most changed O within 4 Å", "neighbours_(and_how_many_O_each_metal_has)": "Ga at 1.82 Å (4 O), Ga at 1.83 Å (4 O), Zn at 2.02 Å (4 O)", "from_the_defect_Å": 2.28, "in_the_perfect_film": "Ga at 1.83 Å (5 O), Ga at 1.88 Å (5 O), Zn at 1.91 Å (4 O)", "moved_from_there_Å": 0.28, "initial-state_shift_in_r²SCAN_eV": 0.52, "of_which_the_change_from_the_perfect_film_eV": 0.65, "shift_with_the_hole_eV": {"r²SCAN": 0.55, "LAK": 0.55, "HSE06": 0.58}}, {"line": "Ga 2p of atom 36", "is": "the most changed metal within 4 Å", "neighbours": "O at 1.78, 1.87, 1.94 and 1.95 Å; nearest metal Ga at 2.84 Å", "from_the_defect_Å": 3.63, "in_the_perfect_film": "O at 1.81, 1.82, 1.90 and 1.92 Å; nearest metal Zn at 2.82 Å", "moved_from_there_Å": 1.88, "initial-state_shift_in_r²SCAN_eV": 1.1, "of_which_the_change_from_the_perfect_film_eV": 0.95, "shift_with_the_hole_eV": {"r²SCAN": 1.08, "LAK": 1.11, "HSE06": 1.14}}], "other_atoms_within_4_Å": {"columns": "the atom (and its neighbours), its distance from the defect in Å, its initial-state shift in r²SCAN, and the change in that from the perfect film, in eV", "rows": ["Ga 41 (4 O, was 5 O) 2.25 0.36 0.52", "Ga 42 (4 O, was 5 O) 2.37 0.05 0.23", "O 91 (Ga3) 2.62 1.04 0.61", "Ga 34 (4 O) 2.67 0.58 0.68", "O 119 (Ga3) 2.74 -0.03 -0.01", "O 90 (GaZn2) 2.77 -0.74 -0.15", "O 87 (Ga2Zn) 2.81 -0.12 0.22", "O 154 (Ga2Zn2) 2.87 0.43 0.16", "Zn 56 (4 O) 2.88 -0.61 -0.02", "O 82 (Ga3Zn) 2.93 1.50 0.30", "O 98 (Ga2Zn) 2.95 0.01 0.31", "Ga 9 (4 O) 3.09 -0.23 0.19", "O 161 (Ga2Zn) 3.46 0.48 0.45", "O 83 (Ga2Zn) 3.84 -0.37 -0.44"]}, "initial-state_shifts_in_r²SCAN_of_the_cell's_95_O": {"mean_change_from_the_perfect_film_of_the_10_within_4_Å_eV": 0.21, "greatest_eV": {"here": 1.5, "at_the_same_sites_in_the_perfect_film": 1.2}, "number_over_+0.8_eV": {"here": 8, "at_the_same_sites_in_the_perfect_film": 4}}, "rough_addition_to_the_shifts_beside_the_defect_if_it_were_alone,_with_no_background_or_free_carriers,_as_a_point_charge_in_the_film's_calculated_static_permittivity_eV": 0.5, "mean_seconds_for_one_hole_on_16_vCPUs,_with_the_last_two_starting_from_r²SCAN's_orbitals": {"the start in PBEsol": 240, "r²SCAN": 294, "LAK": 320, "HSE06": 2758}, "run_times": ["r²SCAN ground state, with core levels and field gradients, in VASP, 2 runs (167 to 168 atoms): 534 to 568 s each on 16 vCPUs (AMD EPYC).", "single points with a core hole in r²SCAN, then LAK, then HSE06, in VASP, 2 runs (167 atoms): 2,796 to 4,435 s each on 16 vCPUs (AMD EPYC).", "LAK ground state, with core levels and field gradients, in VASP (167 atoms): 401 s on 16 vCPUs (AMD EPYC).", "HSE06 ground state, with core levels and field gradients, in VASP (167 atoms): 4,365 s on 16 vCPUs (AMD EPYC)."]}